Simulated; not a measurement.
{"formula": "C22H15NOS", "space_group": "P-1", "property": "band gap", "method": {"name": "HSE06, without phonons or spin–orbit coupling, but for the values that name the coupling", "program": "dft", "known_error": ""}, "notes": ["Coordinates of k are in the reciprocal axes of the conventional cell."], "structure": {"cell": {"a": 9.442, "b": 9.218, "c": 10.624, "alpha": 102.78, "beta": 104.62, "gamma": 112.13}, "sites": [["C", "2i", 0.0098, 0.1248, 0.1979], ["C", "2i", 0.0027, 0.4197, 0.8174], ["C", "2i", 0.0319, 0.3703, 0.5927], ["C", "2i", 0.0399, 0.5792, 0.3175], ["C", "2i", 0.1215, 0.3682, 0.8618], ["C", "2i", 0.1506, 0.3188, 0.6363], ["C", "2i", 0.1963, 0.318, 0.7716], ["C", "2i", 0.2164, 0.8393, 0.0058], ["C", "2i", 0.2207, 0.823, 0.8726], ["C", "2i", 0.2962, 0.0184, 0.4437], ["C", "2i", 0.3002, 0.3169, 0.9887], ["C", "2i", 0.308, 0.0505, 0.5809], ["C", "2i", 0.3181, 0.2835, 0.8551], ["C", "2i", 0.3302, 0.8187, 0.1003], ["C", "2i", 0.337, 0.7835, 0.8365], ["C", "2i", 0.4048, 0.138, 0.4084], ["C", "2i", 0.4306, 0.2016, 0.6838], ["C", "2i", 0.4326, 0.2377, 0.8275], ["C", "2i", 0.449, 0.7595, 0.9317], ["C", "2i", 0.4504, 0.7793, 0.0686], ["C", "2i", 0.4578, 0.6805, 0.3514], ["C", "2i", 0.4726, 0.7115, 0.4895], ["H", "2i", 0.0064, 0.6306, 0.5127], ["H", "2i", 0.0531, 0.539, 0.1141], ["H", "2i", 0.0449, 0.9972, 0.8848], ["H", "2i", 0.0827, 0.1214, 0.2934], ["H", "2i", 0.0864, 0.2224, 0.1672], ["H", "2i", 0.1306, 0.5376, 0.3536], ["H", "2i", 0.1228, 0.8634, 0.0338], ["H", "2i", 0.2062, 0.2809, 0.5662], ["H", "2i", 0.2008, 0.9004, 0.3647], ["H", "2i", 0.221, 0.9597, 0.6087], ["H", "2i", 0.3269, 0.8307, 0.203], ["H", "2i", 0.3355, 0.7685, 0.7319], ["H", "2i", 0.3933, 0.1135, 0.3008], ["H", "2i", 0.3611, 0.5648, 0.2701], ["H", "2i", 0.3887, 0.618, 0.5175], ["O", "2i", 0.1154, 0.8401, 0.7719], ["N", "2i", 0.186, 0.3641, 0.9943], ["S", "2i", 0.4173, 0.2958, 0.1294]], "relaxed_in": "r²SCAN+rVV10", "starting_structure": "a measured one from the Crystallography Open Database"}, "values": {"band_gap_eV": 2.64, "gap_type": "direct", "valence_top_at": "zone-boundary point k = (−0.5, 0.5, 0.5)", "conduction_bottom_at": "zone-boundary point k = (−0.5, 0.5, 0.5)", "least_direct_gap_eV": 2.64, "band_gap_with_spin_orbit_eV": 2.64}, "ground_state": {"method": "r²SCAN+rVV10", "program": "dft", "energy_above_hull_meV_per_atom": 206, "band_gap_eV": 2.08, "magnetic_order": "none"}, "notes_on_the_results": {"notes": ["Spin–orbit coupling doesn't change the gap in r²SCAN on this structure, and so is taken not to change HSE06's.", "The remaining notes are on the crystal's structure and ground state.", "Its volume ends 6% smaller than in the measured structure from which it began. The calculation leaves out thermal and zero-point expansion."]}, "run_times": {"this_property": ["HSE06 single point with band energies (80 atoms, 12 k-points, bands at 4 k-points): 44 s on 32 vCPUs (Intel Xeon).", "r²SCAN single point, 2 runs (80 atoms): 7 s (18 k-points) and 27 s (60 k-points) on 16 vCPUs.", "r²SCAN single point with band energies, 3 runs (80 atoms, 18 k-points): from 23 s (bands at 31 k-points) to 39 s (bands at 70 k-points) on 16 vCPUs (Intel Xeon), summing to 89 s.", "r²SCAN+SOC single point with band energies (80 atoms, 18 k-points, with a search for the band edges over many further k-points): 1.8 min on 16 vCPUs (Intel Xeon).", "Together these used 85 vCPU-minutes.", "Of these, the runs added for a study of the band edges with spin–orbit coupling (methods run: r²SCAN, r²SCAN+SOC) used 61 vCPU-minutes.", "A calculation may also rest on runs that weren't added for it."]}}